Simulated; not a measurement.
{"formula": "UNiRuPt", "space_group": "Pmmm", "property": "plasma frequency and Fermi velocity", "method": {"name": "r²SCAN", "program": "The DFT code and BoltzTraP2 26.3.1", "known_error": "In our tests on 28 metals, its plasma frequencies missed the measured ones by 13% in the median and were mostly too high, most of all in the magnets Fe and FeSn, at 1.7 and 2.6 times the measured."}, "notes": ["BoltzTraP2 interpolated the bands from 1296 irreducible k-points. The sums over the Fermi surface are at 300 K, without spin–orbit coupling. The plasma frequency is Drude's, unscreened. All electrons are taken to have one mean free path λ, which isn't calculated. Correlations that make electrons heavier are left out.", "In reality an actinide's 5f bands are much changed by spin–orbit coupling and by correlation, which are left out, so these figures are only a rough guide wherever those bands reach the Fermi level.", "These are the figures of the magnetic order that is given, and can change much with that order.", "The remaining notes are on the crystal's structure and ground state.", "A partly filled 5f shell has several states in r²SCAN, and a calculation can end in one that is up to 0.1 eV per atom above the lowest, with another gap and another ranking of the magnetic orders. In our tests, r²SCAN's volumes for metals with moments on uranium ran from 4% too small to 7% too large.", "DFT can miss strong correlation in the 5f bands of uranium, so the real states at the Fermi level may be quite different."], "caution": "The crystal's structure or ground state is in some doubt; see the notes after the results.", "structure": {"cell": {"a": 3.818, "b": 3.88, "c": 4.197}, "sites": [["U", "1a", 0, 0, 0], ["Ni", "1d", 0.5, 0, 0.5], ["Ru", "1f", 0.5, 0.5, 0], ["Pt", "1g", 0, 0.5, 0.5]], "relaxed_in": "r²SCAN", "starting_structure": "a calculated one from the Alexandria database"}, "values": {"plasma_frequency_eV": 2.92, "rms_fermi_velocity_1e5_m_per_s": 2.45, "resistivity_times_mean_free_path_1e-16_ohm_m2": 18.7, "lowest_plasma_frequency_eV": 2.62, "highest_plasma_frequency_eV": 3.1, "resistivity_times_mean_free_path_along_best_axis_1e-16_ohm_m2": 16.5, "resistivity_times_mean_free_path_along_worst_axis_1e-16_ohm_m2": 21.5, "spin_polarisation_of_current_percent": -30}, "ground_state": {"method": "r²SCAN", "program": "dft", "energy_above_hull_meV_per_atom": 31, "magnetic_order": "ferromagnetic", "kind_of_order_is_decided_in_this_method": false}, "notes_on_the_results": {"notes": ["The plasma frequency is 3.10 eV along c, 3.01 along a and 2.62 along b, with a root mean square of 2.92.", "The resistivity times λ is 16.5 × 10⁻¹⁶ Ω m² along c, 18.6 along a and 21.5 along b, with a harmonic mean of 18.7.", "The mean plasma frequency is 1.73 eV for the majority spin and 2.35 eV for the minority spin, which add in squares. In these sums the two spins have 0.73 and 0.12 states per eV and atom, with root-mean-square velocities of 1.56 and 5.32 × 10⁵ m/s. With one relaxation time, the current's spin polarisation is 30%, in favour of the minority spin.", "The remaining notes are on the crystal's structure and ground state.", "The ground state's moments on uranium are the spins alone, without the orbital moments that spin–orbit coupling brings. The real moments on uranium, and their order, may be quite different, and in many such metals they vanish.", "The magnetic order is undecided, since the lowest states are too close to rank with confidence. DFT often gives a metal weak moments that the real one lacks, so this one's may not be real.", "Spin–orbit coupling takes the ground state's density of states at the Fermi level from 0.85 to 0.40 per eV per atom. So large a change may come from a sharp peak, and is then unreliable.", "The moments vanish in a run with spin–orbit coupling, so the magnetic order that is given may exist only without it."]}, "run_times": {"this_property": ["r²SCAN single point with band energies, 6 runs (4 atoms, 3,168 k-points, spin-polarised): from 15 s (bands at 648 k-points) to 69 s (bands at 200 k-points) on 16 vCPUs, summing to 3.2 min.", "BoltzTraP2, band interpolation and Boltzmann transport, 3 runs (4 atoms, 16 bands): from 23 s (200 irreducible k-points) to 26 s (1,296 irreducible k-points) on 4 vCPUs (AMD EPYC), summing to 73 s.", "Together these used 56 vCPU-minutes."]}}